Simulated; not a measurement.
{"formula": "Sr6P2ON", "space_group": "C2/m", "property": "orbital make-up of the electronic states", "method": {"name": "r²SCAN+rVV10, with Löwdin's projections of the states", "program": "our DFT code", "known_error": "In our tests on 61 crystals, our DFT code and VASP agreed within 0.05 eV on a centre and 1 point on a share nine times in ten, but another choice of orbitals often changes a share by 10 to 60% of itself, and typically moves a centre by 0.1 eV, or by 0.3 for an early metal's d and 0.7 for a metal's p."}, "notes": ["Our DFT code projects the states on free atoms' orbitals, made orthogonal by Löwdin's method, and our own script averages over energy, so counts and shares are approximate.", "A shell's centre is the mean energy of the middle 80% of its filled states, over all its element's atoms, and its marks are the means around their 10% and 90% points. Its count includes its share of the bonds, so a formally empty shell has one too.", "What a shell has below the lowest energy that is counted, as in the 2s bands of N, O and F, is left out, so its count can be short.", "Energies are from the Fermi level, and states are counted down to −12 eV. A shell may have gaps between its marks, so its centre is a mean and needn't be a level. Weight in a distant band can pull a mark far out, and the centre too.", "Densities of states are of both spins, and are converged to about 5%, except beside narrow peaks and in dips. Those at the Fermi level are averaged over about 0.1 eV, so beside a steep edge they take in its tail.", "The rest of the states lies in shells that aren't named, such as most elements' outer s, or in no orbital, as between the atoms. Most metals' empty p shells aren't projected on, so their neighbours' counts and shares take in part of that weight.", "The empty d shell of Sr is projected on for the shares, and not for the counts.", "The d shell of Sr is wide enough to take in part of the neighbours' states, so its weight at the Fermi level can be too high."], "structure": {"cell": {"a": 12.19, "b": 7.04, "c": 7.07, "beta": 125.34}, "sites": [["Sr", "4i", 0.2515, 0, 0.3288], ["Sr", "8j", 0.0417, 0.2511, 0.7899], ["P", "4i", 0.2508, 0, 0.7606], ["O", "2a", 0, 0, 0], ["N", "2d", 0, 0.5, 0.5]], "relaxed_in": "r²SCAN+rVV10", "starting_structure": "a calculated one from the Alexandria database"}, "values": {"filled_shells": {"P 3p": {"electrons_per_atom": 4.8, "centre_eV": -3.42, "lower_mark_eV": -4.1, "upper_mark_eV": -2.9}, "O 2p": {"electrons_per_atom": 5.4, "centre_eV": -5.44, "lower_mark_eV": -5.5, "upper_mark_eV": -4.7}, "N 2p": {"electrons_per_atom": 4.9, "centre_eV": -3.03, "lower_mark_eV": -3.8, "upper_mark_eV": -2.8}}, "states_at_the_fermi_level_per_eV_per_atom": 0.26, "mean_states_per_eV_per_atom_in_ranges_from_the_fermi_level": {"−1.5 to 0 eV": 0.067, "−0.3 to 0 eV": 0.2, "0 to 0.3 eV": 0.36, "0 to 1.5 eV": 0.9}, "shares_at_the_fermi_level_percent": {"Sr 4d": 77, "P 3p": 3, "N 2p": 1, "the rest": 18}, "states_at_the_fermi_level_per_eV_per_atom_of_its_element": {"Sr 4d": 0.33, "P 3p": 0.044, "O 2p": 0.008, "N 2p": 0.014}}, "ground_state": {"method": "r²SCAN+rVV10", "program": "our DFT code", "energy_above_hull_meV_per_atom": 107, "magnetic_order": "none"}, "notes_on_the_results": {"notes": ["Within 1.5 eV of the Fermi level the density of states, per eV and atom and averaged over about 0.1 eV, is highest (1.36) at +0.90 eV. Unaveraged, it is under 0.002, as in a gap or a very light band, from about −2.64 to −0.84 eV."]}, "run_times": {"this_property": ["Our DFT code, r²SCAN+rVV10 single point with density of states, 2 runs (10 atoms, 7×7×7 k-mesh, 13×13×13 k-mesh for the density of states): 45 to 94 s each on 16 vCPUs.", "Of these, the runs added for the analysis of the shells (methods run: r²SCAN+rVV10) used 12 vCPU-minutes.", "Of these, the runs added for the analysis of the Fermi level (methods run: r²SCAN+rVV10) used 25 vCPU-minutes.", "A calculation may also rest on runs that weren't added for it."]}}